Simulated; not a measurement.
{"formula": "Sr6Sb2AsSe", "space_group": "P2_1/c", "property": "relaxed structure and formation energy", "method": {"name": "r²SCAN+rVV10", "program": "dft"}, "notes": ["A learned potential took the relaxation's first steps, and DFT finished it. No distortion of lower symmetry was looked for, except any that an order of spins or orbitals brings, so the crystal may be unstable against one.", "The values with spin–orbit coupling rest on a further run, with no atom moved and the spins started along c. All the others leave it out.", "The hull is built from a list of measured and predicted phases of these elements, in the same method. Most of those were relaxed by a learned potential and then loosely by DFT, which in a few left the potential's cell as it was.", "A label such as Sr1 counts that element's sites, in the structure's order.", "Our list of phases has no other structure of this formula, so none was compared."], "caution": "Some of these results are doubtful; see the notes after them.", "values": {"formation_energy_eV_per_atom": -1.383, "energy_above_hull_meV_per_atom": 112, "cohesive_energy_eV_per_atom": 3.68, "band_gap_eV": 0.0, "states_at_fermi_level_per_eV_per_atom": 0.2, "unenhanced_sommerfeld_coefficient_mJ_per_K2_per_mol_of_atoms": 0.48, "density_g_per_cm3": 4.17, "volume_Å3_per_atom": 36.73, "magnetic_order": "ferromagnetic", "kind_of_order_is_decided_in_this_method": false, "net_moment_μB_per_formula_unit": 0.99, "formation_energy_with_spin_orbit_eV_per_atom": -1.383, "band_gap_with_spin_orbit_eV": 0.0, "states_at_fermi_level_with_spin_orbit_per_eV_per_atom": 0.21, "dimensions_of_bonding": 3, "is_polar": false, "nearest_neighbours_Å": {"Sr–As": 2.99, "Sr–Se": 3.04, "Sr–Sb": 3.32}, "neighbours": {"Sr1": "1 As at 2.99 Å, 1 Se at 3.04 Å and 2 Sb at 3.32 and 3.34 Å [SrAsSeSb₂, with angles of 89 to 138°]", "Sr2": "1 As at 3.06 Å, 1 Se at 3.08 Å and 3 Sb (1 at 3.37, 1 at 3.52 and 1 at 3.96 Å)", "Sr3": "1 As at 3.02 Å, 1 Se at 3.14 Å and 3 Sb (1 at 3.35, 1 at 3.49 and 1 at 3.99 Å)", "Sb": "8 Sr (6 at 3.32 to 3.52 and 2 at 3.96 to 3.99 Å) [1 more Sr at 4.77 Å]", "As": "6 Sr (2 at 2.99, 2 at 3.02 and 2 at 3.06 Å) [AsSr₆ octahedron, angles 86 to 94°]", "Se": "6 Sr (2 at 3.04, 2 at 3.08 and 2 at 3.14 Å) [SeSr₆ octahedron, angles 86 to 94°]"}, "lowest_mixture_of_other_formulas": [{"formula": "Sr5Sb2As", "space_group": "Pnma", "share_of_atoms": 0.8, "formation_energy_eV_per_atom": -1.271, "structure_is_from": "the Materials Project"}, {"formula": "SrSe", "space_group": "Fm-3m", "share_of_atoms": 0.2, "formation_energy_eV_per_atom": -2.388, "structure_is_from": "the Materials Project"}], "energy_above_that_mixture_meV_per_atom": 112}, "structure": {"cell": {"a": 7.658, "b": 8.63, "c": 13.465, "beta": 124.36}, "sites": [["Sr", "4e", 0.108, 0.0544, 0.248], ["Sr", "4e", 0.2408, 0.6924, 0.066], ["Sr", "4e", 0.3883, 0.184, 0.0669], ["Sb", "4e", 0.2895, 0.0967, 0.748], ["As", "2a", 0, 0, 0], ["Se", "2d", 0.5, 0, 0.5]], "relaxed_in": "r²SCAN+rVV10", "before_relaxation": {"source": "a calculated one from the Alexandria database", "space_group": "P2_1/c", "cell": {"a": 7.724, "b": 8.666, "c": 13.609, "beta": 124.35}, "sites": [["Sr", "4e", 0.1074, 0.0542, 0.2477], ["Sr", "4e", 0.2421, 0.6924, 0.0664], ["Sr", "4e", 0.3881, 0.1839, 0.0679], ["Sb", "4e", 0.2884, 0.0961, 0.7478], ["As", "2a", 0, 0, 0], ["Se", "2d", 0.5, 0, 0.5]]}}, "notes_on_the_results": {"notes": ["The states at the Fermi level are averaged over about 0.1 eV. Its bands overlap so little that this average may be what gives it most of them, so they and the Sommerfeld coefficient are only rough.", "A rougher run with slight opposed spins ended close enough in energy to parallel spins that those may not be the lowest, so the kind of order isn't decided.", "The formation energy is relative to fcc Sr (ferromagnetic in r²SCAN+rVV10, unlike the real metal; the moments lower that metal by about 8 meV per Sr atom), rhombohedral Sb, grey As and trigonal Se.", "DFT often gives a metal weak moments that the real one lacks, so this one's may not be real.", "It has no gap, as the valence and conduction bands overlap, by at least 0.16 eV.", "With spin–orbit coupling it has no gap, as the valence and conduction bands, of both spins together, overlap by at least 0.17 eV. Without it there is none, as they overlap by at least 0.16 eV. The two overlaps come from different k-points, so a change in them needn't all be the coupling's."], "on_the_method": {"known_error": "On compounds with a large volume per atom in our tests, it missed measured formation enthalpies by 0.06 eV per atom and volumes by 1.7% on average. Its competing phases and elements may have used any of our builds. Put on one zero, their energies agreed within 0.13 meV per atom in nine of ten, but about one magnetic run in fifty ended in another state."}}, "run_times": {"relaxation_and_ground_state": ["The learned potential PET-MAD, first guess at the structure, which DFT may not use (20 atoms): 16 s on 4 vCPUs (AMD EPYC).", "r²SCAN+rVV10 single point, 12 runs (20 atoms): from 13 s (12 k-points, spin-polarised) to 2.4 min (72 k-points, spin-polarised, light settings) on 16 vCPUs, summing to 12 min.", "r²SCAN+rVV10 relaxation, 5 runs (20 atoms): from 41 s (60 k-points, 5 steps) to 90 s (126 k-points, 4 steps) on 16 vCPUs, summing to 5.4 min.", "r²SCAN+rVV10 single point with band energies, 2 runs (20 atoms, 126 k-points, spin-polarised): 2.2 min (bands at 127 k-points) and 2.4 min (bands at 40 k-points) on 16 vCPUs (Intel Xeon).", "r²SCAN+rVV10 single point with density of states (20 atoms, 36 k-points, 288-point k-mesh for the density of states, spin-polarised): 98 s on 16 vCPUs (Intel Xeon).", "r²SCAN+rVV10+SOC single point with density of states (20 atoms, 36 k-points, 288-point k-mesh for the density of states): 89 s on 16 vCPUs (AMD EPYC).", "r²SCAN+rVV10+SOC single point with band energies (20 atoms, 36 k-points, bands at 18 k-points): 2.8 min on 16 vCPUs (Intel Xeon).", "Together these used 7.4 vCPU-hours."]}}